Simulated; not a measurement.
{"material": "amorphous La₀.₈Ti₀.₂O₁.₆ on 4H-SiC", "family": "amorphous insulators on GaN and silicon carbide", "design": {"channel": "4H-SiC", "host": "La", "guest": "Ti", "share": 0.2, "nitrogen": 0}, "what": "one periodic stack of amorphous La₀.₈Ti₀.₂O₁.₆ and 4H-SiC(0001), with two interfaces", "formula": "La28Ti7C120H24O68Si120", "method": "Quenched from the melt with the learned potential PET-MAD, and partly relaxed in r²SCAN with the channel's inner planes held. The barriers use this stack's line-up, HSE06 edges for the channel, and dielectric-dependent PBE0 edges for the vibrating glass. The channel is two mirrored halves, whose backs are capped with hydrogen and face each other across a gap.", "check_against_measurements": {"summary": "Barriers for holes were compared with 18 photoemission values from three groups, mostly of simple oxides on GaN. A change of insulator within one group's values was 0.63 eV off, against 1.03 eV for predicting no change, but among the metal oxides alone it was hardly better than predicting no change. Barriers for electrons failed the same check (1.6 eV off, no better than no change), and oxynitrides, the interface's own dipole and the other properties are unchecked.", "properties": {"barrier for holes": {"bar": "missed, with an error in a change of 0.63 eV, where 0.5 was allowed and predicting no change gives 1.03", "least_change_taken_as_resolved": "0.65 eV"}}, "failed": {"barrier for electrons": "an error in a change of 1.63 eV, against a bar of 0.50 and 1.60 for predicting no change"}}, "known_limit": "Against 12 measured cases on GaN and SiC, ten of this method's conduction edges were within about 0.8 eV, as often high as low. MgO's was about 3 eV too low, and that of an oxide of Al and Ti 1.5 eV too high. So a change in the barrier for electrons between insulators was no better than predicting none.", "caveats": ["By our own rule, a cell is partly crystallised if its cations' strongest Bragg peak is over half a perfect crystal's. Glassy ones have 0.15 to 0.4 of it, and some lie between.", "The hybrid's gaps of these glasses can miss those of real films by about 2 eV either way. Silica's is 9.9 eV against a measured 8.9 (Afanas'ev and Stesmans, 2000), and MgO's barriers on GaN are 2.3 eV for holes and 0.1 for electrons, against a measured 1.2 and 2.8 (Supardan and colleagues, 2019)."], "quench_ps": 13.8, "partly_crystallised": false, "strongest_bragg_peak_of_the_cations": 0.344, "barriers_ev": {"electrons": 0.381, "holes": 1.936}, "r2scan_gap_at_one_k_point_ev": 1.588, "largest_force_left_ev_angstrom": 0.119, "structure_from_learned_potential": {"lattice_angstrom": [[9.228, 5.328, 0.0], [-9.228, 5.328, 0.0], [0.0, 0.0, 45.866]], "sites_fractional": [["Si", 0.9959, 0.4997, 0.5983], ["Si", 0.1669, 0.8342, 0.5996], ["Si", 0.0005, 0.0024, 0.5984], ["Si", 0.1676, 0.3393, 0.5983], ["Si", 0.3359, 0.6703, 0.598], ["Si", 0.3337, 0.1723, 0.5984], ["Si", 0.5006, 0.5087, 0.5965], ["Si", 0.6688, 0.8367, 0.5931], ["Si", 0.4986, 0.0081, 0.5988], ["Si", 0.6645, 0.3399, 0.5981], ["Si", 0.8351, 0.6725, 0.5972], ["Si", 0.8319, 0.1692, 0.5983], ["C", 0.1662, 0.6676, 0.5848], ["C", 0.3313, 0.0026, 0.5846], ["C", 0.1664, 0.1705, 0.5844], ["C", 0.3327, 0.5043, 0.5832], ["C", 0.5003, 0.8396, 0.584], ["C", 0.4988, 0.3384, 0.5837], ["C", 0.6691, 0.6707, 0.5823], ["C", 0.8357, 0.005, 0.5834], ["C", 0.6663, 0.1716, 0.5844], ["C", 0.8327, 0.504, 0.5839], ["C", 0.0029, 0.8371, 0.5842], ["C", 0.9984, 0.3348, 0.5841], ["Si", 0.1663, 0.6667, 0.5433], ["Si", 0.3327, 0.0003, 0.5433], ["Si", 0.1667, 0.1673, 0.5432], ["Si", 0.3326, 0.5003, 0.5426], ["Si", 0.5, 0.8345, 0.5425], ["Si", 0.4995, 0.3338, 0.5428], ["Si", 0.6672, 0.6671, 0.5418], ["Si", 0.834, 0.001, 0.5423], ["Si", 0.6665, 0.1676, 0.5431], ["Si", 0.8333, 0.5005, 0.5428], ["Si", 0.0012, 0.8341, 0.543], ["Si", 0.9996, 0.3335, 0.543], ["C", 0.1667, 0.5, 0.529], ["C", 0.3333, 0.8333, 0.529], ["C", 0.1667, 1.0, 0.529], ["C", 0.3333, 0.3333, 0.529], ["C", 0.5, 0.6667, 0.529], ["C", 0.5, 0.1667, 0.529], ["C", 0.6667, 0.5, 0.529], ["C", 0.8333, 0.8333, 0.529], ["C", 0.6667, 1.0, 0.529], ["C", 0.8333, 0.3333, 0.529], ["C", 0.0, 0.6667, 0.529], ["C", 0.0, 0.1667, 0.529], ["Si", 0.1667, 0.5, 0.4877], ["Si", 0.3333, 0.8333, 0.4877], ["Si", 0.1667, 1.0, 0.4877], ["Si", 0.3333, 0.3333, 0.4877], ["Si", 0.5, 0.6667, 0.4877], ["Si", 0.5, 0.1667, 0.4877], ["Si", 0.6667, 0.5, 0.4877], ["Si", 0.8333, 0.8333, 0.4877], ["Si", 0.6667, 1.0, 0.4877], ["Si", 0.8333, 0.3333, 0.4877], ["Si", 0.0, 0.6667, 0.4877], ["Si", 0.0, 0.1667, 0.4877], ["C", 0.1667, 0.6667, 0.4739], ["C", 0.3333, 0.0, 0.4739], ["C", 0.1667, 0.1667, 0.4739], ["C", 0.3333, 0.5, 0.4739], ["C", 0.5, 0.8333, 0.4739], ["C", 0.5, 0.3333, 0.4739], ["C", 0.6667, 0.6667, 0.4739], ["C", 0.8333, 0.0, 0.4739], ["C", 0.6667, 0.1667, 0.4739], ["C", 0.8333, 0.5, 0.4739], ["C", 0.0, 0.8333, 0.4739], ["C", 0.0, 0.3333, 0.4739], ["Si", 0.1667, 0.6667, 0.4328], ["Si", 0.3333, 0.0, 0.4328], ["Si", 0.1667, 0.1667, 0.4328], ["Si", 0.3333, 0.5, 0.4328], ["Si", 0.5, 0.8333, 0.4328], ["Si", 0.5, 0.3333, 0.4328], ["Si", 0.6667, 0.6667, 0.4328], ["Si", 0.8333, 0.0, 0.4328], ["Si", 0.6667, 0.1667, 0.4328], ["Si", 0.8333, 0.5, 0.4328], ["Si", 0.0, 0.8333, 0.4328], ["Si", 0.0, 0.3333, 0.4328], ["C", 1.0, 0.5, 0.4192], ["C", 0.1667, 0.8333, 0.4192], ["C", 0.0, 0.0, 0.4192], ["C", 0.1667, 0.3333, 0.4192], ["C", 0.3333, 0.6667, 0.4192], ["C", 0.3333, 0.1667, 0.4192], ["C", 0.5, 0.5, 0.4192], ["C", 0.6667, 0.8333, 0.4192], ["C", 0.5, 1.0, 0.4192], ["C", 0.6667, 0.3333, 0.4192], ["C", 0.8333, 0.6667, 0.4192], ["C", 0.8333, 0.1667, 0.4192], ["Si", 1.0, 0.5, 0.3779], ["Si", 0.1667, 0.8333, 0.3779], ["Si", 0.0, 0.0, 0.3779], ["Si", 0.1667, 0.3333, 0.3779], ["Si", 0.3333, 0.6667, 0.3779], ["Si", 0.3333, 0.1667, 0.3779], ["Si", 0.5, 0.5, 0.3779], ["Si", 0.6667, 0.8333, 0.3779], ["Si", 0.5, 1.0, 0.3779], ["Si", 0.6667, 0.3333, 0.3779], ["Si", 0.8333, 0.6667, 0.3779], ["Si", 0.8333, 0.1667, 0.3779], ["C", 0.1667, 0.6667, 0.3641], ["C", 0.3333, 0.0, 0.3641], ["C", 0.1667, 0.1667, 0.3641], ["C", 0.3333, 0.5, 0.3641], ["C", 0.5, 0.8333, 0.3641], ["C", 0.5, 0.3333, 0.3641], ["C", 0.6667, 0.6667, 0.3641], ["C", 0.8333, 0.0, 0.3641], ["C", 0.6667, 0.1667, 0.3641], ["C", 0.8333, 0.5, 0.3641], ["C", 0.0, 0.8333, 0.3641], ["C", 0.0, 0.3333, 0.3641], ["H", 0.1667, 0.6667, 0.3408], ["H", 0.3333, 0.0, 0.3408], ["H", 0.1667, 0.1667, 0.3408], ["H", 0.3333, 0.5, 0.3408], ["H", 0.5, 0.8333, 0.3408], ["H", 0.5, 0.3333, 0.3408], ["H", 0.6667, 0.6667, 0.3408], ["H", 0.8333, 0.0, 0.3408], ["H", 0.6667, 0.1667, 0.3408], ["H", 0.8333, 0.5, 0.3408], ["H", 0.0, 0.8333, 0.3408], ["H", 0.0, 0.3333, 0.3408], ["Si", 0.0009, 0.4971, 0.9995], ["Si", 0.1702, 0.8311, 1.0], ["Si", 0.0007, 0.0009, 0.9991], ["Si", 0.1634, 0.3324, 0.9997], ["Si", 0.3294, 0.6583, 0.9992], ["Si", 0.3382, 0.1655, 0.0014], ["Si", 0.4946, 0.493, 0.9999], ["Si", 0.6703, 0.8331, 0.9992], ["Si", 0.5014, 0.9989, 0.0015], ["Si", 0.6645, 0.331, 0.0006], ["Si", 0.8322, 0.6638, 0.9973], ["Si", 0.832, 0.1682, 0.0008], ["C", 0.1665, 0.6636, 0.0136], ["C", 0.3342, 0.9975, 0.0145], ["C", 0.1686, 0.1667, 0.0127], ["C", 0.3308, 0.4959, 0.0139], ["C", 0.4991, 0.8292, 0.0124], ["C", 0.5011, 0.3325, 0.0148], ["C", 0.6657, 0.663, 0.0123], ["C", 0.8345, 0.0005, 0.0136], ["C", 0.665, 0.1658, 0.0146], ["C", 0.8334, 0.4988, 0.0122], ["C", 0.9997, 0.8314, 0.012], ["C", 0.9997, 0.3325, 0.0143], ["Si", 0.1666, 0.6659, 0.0548], ["Si", 0.3334, 0.9995, 0.0554], ["Si", 0.1668, 0.1668, 0.0546], ["Si", 0.3327, 0.4993, 0.0549], ["Si", 0.4997, 0.8323, 0.0545], ["Si", 0.5004, 0.3335, 0.0554], ["Si", 0.6668, 0.6661, 0.0542], ["Si", 0.8337, 1.0, 0.0547], ["Si", 0.6663, 0.1667, 0.0554], ["Si", 0.8335, 0.5002, 0.0543], ["Si", 0.9994, 0.8326, 0.0541], ["Si", 0.0003, 0.3335, 0.0551], ["C", 0.1667, 0.5, 0.0685], ["C", 0.3333, 0.8333, 0.0685], ["C", 0.1667, 1.0, 0.0685], ["C", 0.3333, 0.3333, 0.0685], ["C", 0.5, 0.6667, 0.0685], ["C", 0.5, 0.1667, 0.0685], ["C", 0.6667, 0.5, 0.0685], ["C", 0.8333, 0.8333, 0.0685], ["C", 0.6667, 1.0, 0.0685], ["C", 0.8333, 0.3333, 0.0685], ["C", 0.0, 0.6667, 0.0685], ["C", 0.0, 0.1667, 0.0685], ["Si", 0.1667, 0.5, 0.1098], ["Si", 0.3333, 0.8333, 0.1098], ["Si", 0.1667, 1.0, 0.1098], ["Si", 0.3333, 0.3333, 0.1098], ["Si", 0.5, 0.6667, 0.1098], ["Si", 0.5, 0.1667, 0.1098], ["Si", 0.6667, 0.5, 0.1098], ["Si", 0.8333, 0.8333, 0.1098], ["Si", 0.6667, 1.0, 0.1098], ["Si", 0.8333, 0.3333, 0.1098], ["Si", 0.0, 0.6667, 0.1098], ["Si", 0.0, 0.1667, 0.1098], ["C", 0.1667, 0.6667, 0.1235], ["C", 0.3333, 0.0, 0.1235], ["C", 0.1667, 0.1667, 0.1235], ["C", 0.3333, 0.5, 0.1235], ["C", 0.5, 0.8333, 0.1235], ["C", 0.5, 0.3333, 0.1235], ["C", 0.6667, 0.6667, 0.1235], ["C", 0.8333, 0.0, 0.1235], ["C", 0.6667, 0.1667, 0.1235], ["C", 0.8333, 0.5, 0.1235], ["C", 0.0, 0.8333, 0.1235], ["C", 0.0, 0.3333, 0.1235], ["Si", 0.1667, 0.6667, 0.1647], ["Si", 0.3333, 0.0, 0.1647], ["Si", 0.1667, 0.1667, 0.1647], ["Si", 0.3333, 0.5, 0.1647], ["Si", 0.5, 0.8333, 0.1647], ["Si", 0.5, 0.3333, 0.1647], ["Si", 0.6667, 0.6667, 0.1647], ["Si", 0.8333, 0.0, 0.1647], ["Si", 0.6667, 0.1667, 0.1647], ["Si", 0.8333, 0.5, 0.1647], ["Si", 0.0, 0.8333, 0.1647], ["Si", 0.0, 0.3333, 0.1647], ["C", 1.0, 0.5, 0.1783], ["C", 0.1667, 0.8333, 0.1783], ["C", 0.0, 0.0, 0.1783], ["C", 0.1667, 0.3333, 0.1783], ["C", 0.3333, 0.6667, 0.1783], ["C", 0.3333, 0.1667, 0.1783], ["C", 0.5, 0.5, 0.1783], ["C", 0.6667, 0.8333, 0.1783], ["C", 0.5, 1.0, 0.1783], ["C", 0.6667, 0.3333, 0.1783], ["C", 0.8333, 0.6667, 0.1783], ["C", 0.8333, 0.1667, 0.1783], ["Si", 1.0, 0.5, 0.2196], ["Si", 0.1667, 0.8333, 0.2196], ["Si", 0.0, 0.0, 0.2196], ["Si", 0.1667, 0.3333, 0.2196], ["Si", 0.3333, 0.6667, 0.2196], ["Si", 0.3333, 0.1667, 0.2196], ["Si", 0.5, 0.5, 0.2196], ["Si", 0.6667, 0.8333, 0.2196], ["Si", 0.5, 1.0, 0.2196], ["Si", 0.6667, 0.3333, 0.2196], ["Si", 0.8333, 0.6667, 0.2196], ["Si", 0.8333, 0.1667, 0.2196], ["C", 0.1667, 0.6667, 0.2333], ["C", 0.3333, 0.0, 0.2333], ["C", 0.1667, 0.1667, 0.2333], ["C", 0.3333, 0.5, 0.2333], ["C", 0.5, 0.8333, 0.2333], ["C", 0.5, 0.3333, 0.2333], ["C", 0.6667, 0.6667, 0.2333], ["C", 0.8333, 0.0, 0.2333], ["C", 0.6667, 0.1667, 0.2333], ["C", 0.8333, 0.5, 0.2333], ["C", 0.0, 0.8333, 0.2333], ["C", 0.0, 0.3333, 0.2333], ["H", 0.1667, 0.6667, 0.2567], ["H", 0.3333, 0.0, 0.2567], ["H", 0.1667, 0.1667, 0.2567], ["H", 0.3333, 0.5, 0.2567], ["H", 0.5, 0.8333, 0.2567], ["H", 0.5, 0.3333, 0.2567], ["H", 0.6667, 0.6667, 0.2567], ["H", 0.8333, 0.0, 0.2567], ["H", 0.6667, 0.1667, 0.2567], ["H", 0.8333, 0.5, 0.2567], ["H", 0.0, 0.8333, 0.2567], ["H", 0.0, 0.3333, 0.2567], ["O", 0.4936, 0.4945, 0.7184], ["O", 0.0352, 0.2131, 0.8441], ["La", 0.2622, 0.2468, 0.9307], ["O", 0.4429, 0.0188, 0.7813], ["La", 0.8259, 0.0459, 0.9302], ["O", 0.5733, 0.3094, 0.7597], ["O", 0.195, 0.5676, 0.8293], ["O", 0.6382, 0.298, 0.8306], ["O", 0.8322, 0.6848, 0.6323], ["O", 0.6827, 0.838, 0.9639], ["O", 0.3527, 0.7098, 0.7776], ["O", 0.9767, 0.3225, 0.9137], ["O", 0.1365, 0.6432, 0.7262], ["O", 0.0354, 0.4306, 0.7792], ["O", 0.3696, 0.8213, 0.8784], ["La", 0.4957, 0.3931, 0.6663], ["La", 0.6022, 0.893, 0.6576], ["O", 0.1531, 0.3347, 0.9634], ["O", 0.316, 0.6379, 0.9636], ["La", 0.5694, 0.1116, 0.7328], ["O", 0.665, 0.5596, 0.7944], ["La", 0.4184, 0.0781, 0.868], ["La", 0.0367, 0.1773, 0.6669], ["O", 0.8409, 0.38, 0.737], ["O", 0.7938, 0.1695, 0.8018], ["Ti", 0.1263, 0.462, 0.9337], ["O", 0.927, 0.7035, 0.8247], ["O", 0.3521, 0.6836, 0.6333], ["O", 0.2585, 0.2162, 0.688], ["La", 0.2675, 0.4219, 0.8574], ["Ti", 0.5643, 0.8475, 0.873], ["Ti", 0.2263, 0.5286, 0.7913], ["La", 0.7917, 0.3135, 0.6694], ["La", 0.8283, 0.4457, 0.924], ["La", 0.6103, 0.6353, 0.9306], ["O", 0.7691, 0.0746, 0.6921], ["O", 0.2801, 0.394, 0.8012], ["O", 0.3958, 0.3046, 0.853], ["O", 0.186, 0.8337, 0.9646], ["O", 0.1135, 0.6207, 0.9137], ["O", 0.7763, 0.9909, 0.8767], ["O", 0.3155, 0.0216, 0.7265], ["Ti", 0.0482, 0.4535, 0.7319], ["O", 0.712, 0.7674, 0.6853], ["O", 0.8661, 0.7343, 0.8929], ["La", 0.4233, 0.6801, 0.7289], ["O", 0.357, 0.0632, 0.9169], ["O", 0.9913, 0.001, 0.6336], ["O", 0.339, 0.1791, 0.6339], ["La", 0.015, 0.1683, 0.7926], ["O", 0.1785, 0.9269, 0.8592], ["La", 0.8394, 0.9442, 0.7249], ["La", 0.5795, 0.9197, 0.7987], ["O", 0.0087, 0.8873, 0.6894], ["O", 0.6094, 0.4395, 0.9058], ["O", 0.0052, 0.4908, 0.9638], ["Ti", 0.8269, 0.737, 0.7965], ["O", 0.8238, 0.1787, 0.966], ["O", 0.1686, 0.8269, 0.6355], ["O", 0.0259, 0.1539, 0.7404], ["O", 0.059, 0.0621, 0.9058], ["O", 0.0051, 0.0093, 0.9632], ["La", 0.2059, 0.8888, 0.7643], ["O", 0.6252, 0.9028, 0.7482], ["O", 0.831, 0.6599, 0.9608], ["O", 0.8973, 0.7611, 0.759], ["O", 0.497, 0.0103, 0.6343], ["O", 0.5427, 0.6816, 0.8575], ["O", 0.8688, 0.461, 0.8705], ["La", 0.8115, 0.2132, 0.8575], ["O", 0.985, 0.4912, 0.6338], ["O", 0.8047, 0.5606, 0.6867], ["O", 0.5105, 0.5352, 0.631], ["La", 0.1732, 0.6323, 0.6657], ["O", 0.4764, 0.4732, 0.9646], ["La", 0.0335, 0.8513, 0.9316], ["La", 0.4319, 0.2694, 0.8025], ["O", 0.2072, 0.0977, 0.7814], ["O", 0.0413, 0.4001, 0.6929], ["La", 0.2829, 0.2636, 0.7355], ["La", 0.2897, 0.0149, 0.6723], ["Ti", 0.5213, 0.1565, 0.9416], ["O", 0.8262, 0.1589, 0.6339], ["O", 0.5073, 0.0089, 0.9646], ["La", 0.1019, 0.6799, 0.8619], ["O", 0.278, 0.4664, 0.9108], ["O", 0.6524, 0.321, 0.9642], ["O", 0.3597, 0.1678, 0.9659], ["O", 0.5745, 0.8287, 0.9128], ["La", 0.7994, 0.3797, 0.7907], ["La", 0.7132, 0.528, 0.7341], ["La", 0.6812, 0.5151, 0.8591], ["O", 0.2272, 0.4578, 0.7437], ["La", 0.9677, 0.9521, 0.8604], ["O", 0.5565, 0.2233, 0.6911], ["La", 0.3549, 0.8092, 0.9299], ["Ti", 0.8565, 0.7396, 0.6706], ["O", 0.1687, 0.3482, 0.6336], ["O", 0.4064, 0.8114, 0.6903], ["O", 0.66, 0.3478, 0.6333], ["O", 0.8301, 0.9074, 0.8067], ["O", 0.6435, 0.1783, 0.9115], ["O", 0.5789, 0.0016, 0.8467]]}, "structure_after_r2scan": {"lattice_angstrom": [[9.228, 5.328, 0.0], [-9.228, 5.328, 0.0], [0.0, 0.0, 45.866]], "sites_fractional": [["Si", 0.9969, 0.4969, 0.5981], ["Si", 0.1639, 0.8315, 0.6], ["Si", 0.9975, 0.9944, 0.5983], ["Si", 0.1677, 0.3348, 0.5981], ["Si", 0.3315, 0.666, 0.5988], ["Si", 0.3325, 0.1681, 0.5984], ["Si", 0.4995, 0.5104, 0.5963], ["Si", 0.6678, 0.8335, 0.5877], ["Si", 0.4998, 0.0068, 0.5994], ["Si", 0.6652, 0.3375, 0.598], ["Si", 0.8343, 0.6679, 0.5966], ["Si", 0.8326, 0.167, 0.598], ["C", 0.1653, 0.6666, 0.585], ["C", 0.3315, 0.9994, 0.5851], ["C", 0.1641, 0.1649, 0.5847], ["C", 0.3309, 0.5022, 0.5832], ["C", 0.4999, 0.8363, 0.5848], ["C", 0.4983, 0.3378, 0.5844], ["C", 0.6691, 0.6681, 0.5815], ["C", 0.8347, 0.0016, 0.5833], ["C", 0.6663, 0.1692, 0.5845], ["C", 0.8327, 0.5006, 0.5837], ["C", 0.0014, 0.8331, 0.5838], ["C", 0.9992, 0.3321, 0.584], ["Si", 0.1658, 0.6662, 0.5435], ["Si", 0.3327, 0.9999, 0.5435], ["Si", 0.1664, 0.166, 0.5433], ["Si", 0.3317, 0.4996, 0.5427], ["Si", 0.4991, 0.8338, 0.5421], ["Si", 0.4991, 0.3337, 0.5431], ["Si", 0.6673, 0.666, 0.5409], ["Si", 0.8346, 0.0011, 0.5416], ["Si", 0.6665, 0.1677, 0.5432], ["Si", 0.8337, 0.4999, 0.5428], ["Si", 0.0015, 0.8334, 0.5429], ["Si", 0.9998, 0.3334, 0.5431], ["C", 0.1667, 0.5, 0.529], ["C", 0.3333, 0.8333, 0.529], ["C", 0.1667, 1.0, 0.529], ["C", 0.3333, 0.3333, 0.529], ["C", 0.5, 0.6667, 0.529], ["C", 0.5, 0.1667, 0.529], ["C", 0.6667, 0.5, 0.529], ["C", 0.8333, 0.8333, 0.529], ["C", 0.6667, 1.0, 0.529], ["C", 0.8333, 0.3333, 0.529], ["C", 0.0, 0.6667, 0.529], ["C", 0.0, 0.1667, 0.529], ["Si", 0.1667, 0.5, 0.4877], ["Si", 0.3333, 0.8333, 0.4877], ["Si", 0.1667, 1.0, 0.4877], ["Si", 0.3333, 0.3333, 0.4877], ["Si", 0.5, 0.6667, 0.4877], ["Si", 0.5, 0.1667, 0.4877], ["Si", 0.6667, 0.5, 0.4877], ["Si", 0.8333, 0.8333, 0.4877], ["Si", 0.6667, 1.0, 0.4877], ["Si", 0.8333, 0.3333, 0.4877], ["Si", 0.0, 0.6667, 0.4877], ["Si", 0.0, 0.1667, 0.4877], ["C", 0.1667, 0.6667, 0.4739], ["C", 0.3333, 0.0, 0.4739], ["C", 0.1667, 0.1667, 0.4739], ["C", 0.3333, 0.5, 0.4739], ["C", 0.5, 0.8333, 0.4739], ["C", 0.5, 0.3333, 0.4739], ["C", 0.6667, 0.6667, 0.4739], ["C", 0.8333, 0.0, 0.4739], ["C", 0.6667, 0.1667, 0.4739], ["C", 0.8333, 0.5, 0.4739], ["C", 0.0, 0.8333, 0.4739], ["C", 0.0, 0.3333, 0.4739], ["Si", 0.1667, 0.6667, 0.4328], ["Si", 0.3333, 0.0, 0.4328], ["Si", 0.1667, 0.1667, 0.4328], ["Si", 0.3333, 0.5, 0.4328], ["Si", 0.5, 0.8333, 0.4328], ["Si", 0.5, 0.3333, 0.4328], ["Si", 0.6667, 0.6667, 0.4328], ["Si", 0.8333, 0.0, 0.4328], ["Si", 0.6667, 0.1667, 0.4328], ["Si", 0.8333, 0.5, 0.4328], ["Si", 0.0, 0.8333, 0.4328], ["Si", 0.0, 0.3333, 0.4328], ["C", 1.0, 0.5, 0.4192], ["C", 0.1667, 0.8333, 0.4192], ["C", 0.0, 0.0, 0.4192], ["C", 0.1667, 0.3333, 0.4192], ["C", 0.3333, 0.6667, 0.4192], ["C", 0.3333, 0.1667, 0.4192], ["C", 0.5, 0.5, 0.4192], ["C", 0.6667, 0.8333, 0.4192], ["C", 0.5, 1.0, 0.4192], ["C", 0.6667, 0.3333, 0.4192], ["C", 0.8333, 0.6667, 0.4192], ["C", 0.8333, 0.1667, 0.4192], ["Si", 1.0, 0.5, 0.3779], ["Si", 0.1667, 0.8333, 0.3779], ["Si", 0.0, 0.0, 0.3779], ["Si", 0.1667, 0.3333, 0.3779], ["Si", 0.3333, 0.6667, 0.3779], ["Si", 0.3333, 0.1667, 0.3779], ["Si", 0.5, 0.5, 0.3779], ["Si", 0.6667, 0.8333, 0.3779], ["Si", 0.5, 1.0, 0.3779], ["Si", 0.6667, 0.3333, 0.3779], ["Si", 0.8333, 0.6667, 0.3779], ["Si", 0.8333, 0.1667, 0.3779], ["C", 0.1667, 0.6667, 0.3641], ["C", 0.3333, 0.0, 0.3641], ["C", 0.1667, 0.1667, 0.3641], ["C", 0.3333, 0.5, 0.3641], ["C", 0.5, 0.8333, 0.3641], ["C", 0.5, 0.3333, 0.3641], ["C", 0.6667, 0.6667, 0.3641], ["C", 0.8333, 0.0, 0.3641], ["C", 0.6667, 0.1667, 0.3641], ["C", 0.8333, 0.5, 0.3641], ["C", 0.0, 0.8333, 0.3641], ["C", 0.0, 0.3333, 0.3641], ["H", 0.1667, 0.6667, 0.3408], ["H", 0.3333, 0.0, 0.3408], ["H", 0.1667, 0.1667, 0.3408], ["H", 0.3333, 0.5, 0.3408], ["H", 0.5, 0.8333, 0.3408], ["H", 0.5, 0.3333, 0.3408], ["H", 0.6667, 0.6667, 0.3408], ["H", 0.8333, 0.0, 0.3408], ["H", 0.6667, 0.1667, 0.3408], ["H", 0.8333, 0.5, 0.3408], ["H", 0.0, 0.8333, 0.3408], ["H", 0.0, 0.3333, 0.3408], ["Si", 0.0016, 0.4974, 0.9997], ["Si", 0.1679, 0.8323, 0.9998], ["Si", 0.0014, 0.0025, 0.9994], ["Si", 0.1644, 0.3344, 0.0007], ["Si", 0.3324, 0.6616, 0.9989], ["Si", 0.3389, 0.1663, 0.0017], ["Si", 0.4941, 0.4921, 0.0008], ["Si", 0.6711, 0.8323, 0.9988], ["Si", 0.5015, 0.9998, 0.0014], ["Si", 0.665, 0.3315, 0.0009], ["Si", 0.8303, 0.662, 0.9981], ["Si", 0.8323, 0.1686, 0.0009], ["C", 0.1676, 0.6655, 0.0131], ["C", 0.3337, 0.9972, 0.0143], ["C", 0.1694, 0.1677, 0.013], ["C", 0.3317, 0.4984, 0.0143], ["C", 0.5011, 0.8312, 0.0122], ["C", 0.5015, 0.3323, 0.0152], ["C", 0.6649, 0.6628, 0.0127], ["C", 0.8344, 0.0005, 0.0134], ["C", 0.6651, 0.1659, 0.0146], ["C", 0.8341, 0.4985, 0.0126], ["C", 0.9986, 0.8319, 0.0122], ["C", 0.9994, 0.3327, 0.0147], ["Si", 0.1669, 0.6663, 0.0545], ["Si", 0.3333, 0.9993, 0.0552], ["Si", 0.1671, 0.167, 0.0547], ["Si", 0.3328, 0.4999, 0.055], ["Si", 0.5001, 0.8326, 0.0543], ["Si", 0.5005, 0.3333, 0.0555], ["Si", 0.6666, 0.666, 0.0543], ["Si", 0.8335, 0.9999, 0.0546], ["Si", 0.6662, 0.1666, 0.0553], ["Si", 0.8334, 0.4998, 0.0544], ["Si", 0.9992, 0.8327, 0.0541], ["Si", 0.0, 0.3334, 0.0552], ["C", 0.1667, 0.5, 0.0685], ["C", 0.3333, 0.8333, 0.0685], ["C", 0.1667, 1.0, 0.0685], ["C", 0.3333, 0.3333, 0.0685], ["C", 0.5, 0.6667, 0.0685], ["C", 0.5, 0.1667, 0.0685], ["C", 0.6667, 0.5, 0.0685], ["C", 0.8333, 0.8333, 0.0685], ["C", 0.6667, 1.0, 0.0685], ["C", 0.8333, 0.3333, 0.0685], ["C", 0.0, 0.6667, 0.0685], ["C", 0.0, 0.1667, 0.0685], ["Si", 0.1667, 0.5, 0.1098], ["Si", 0.3333, 0.8333, 0.1098], ["Si", 0.1667, 1.0, 0.1098], ["Si", 0.3333, 0.3333, 0.1098], ["Si", 0.5, 0.6667, 0.1098], ["Si", 0.5, 0.1667, 0.1098], ["Si", 0.6667, 0.5, 0.1098], ["Si", 0.8333, 0.8333, 0.1098], ["Si", 0.6667, 1.0, 0.1098], ["Si", 0.8333, 0.3333, 0.1098], ["Si", 0.0, 0.6667, 0.1098], ["Si", 0.0, 0.1667, 0.1098], ["C", 0.1667, 0.6667, 0.1235], ["C", 0.3333, 0.0, 0.1235], ["C", 0.1667, 0.1667, 0.1235], ["C", 0.3333, 0.5, 0.1235], ["C", 0.5, 0.8333, 0.1235], ["C", 0.5, 0.3333, 0.1235], ["C", 0.6667, 0.6667, 0.1235], ["C", 0.8333, 0.0, 0.1235], ["C", 0.6667, 0.1667, 0.1235], ["C", 0.8333, 0.5, 0.1235], ["C", 0.0, 0.8333, 0.1235], ["C", 0.0, 0.3333, 0.1235], ["Si", 0.1667, 0.6667, 0.1647], ["Si", 0.3333, 0.0, 0.1647], ["Si", 0.1667, 0.1667, 0.1647], ["Si", 0.3333, 0.5, 0.1647], ["Si", 0.5, 0.8333, 0.1647], ["Si", 0.5, 0.3333, 0.1647], ["Si", 0.6667, 0.6667, 0.1647], ["Si", 0.8333, 0.0, 0.1647], ["Si", 0.6667, 0.1667, 0.1647], ["Si", 0.8333, 0.5, 0.1647], ["Si", 0.0, 0.8333, 0.1647], ["Si", 0.0, 0.3333, 0.1647], ["C", 1.0, 0.5, 0.1783], ["C", 0.1667, 0.8333, 0.1783], ["C", 0.0, 0.0, 0.1783], ["C", 0.1667, 0.3333, 0.1783], ["C", 0.3333, 0.6667, 0.1783], ["C", 0.3333, 0.1667, 0.1783], ["C", 0.5, 0.5, 0.1783], ["C", 0.6667, 0.8333, 0.1783], ["C", 0.5, 1.0, 0.1783], ["C", 0.6667, 0.3333, 0.1783], ["C", 0.8333, 0.6667, 0.1783], ["C", 0.8333, 0.1667, 0.1783], ["Si", 1.0, 0.5, 0.2196], ["Si", 0.1667, 0.8333, 0.2196], ["Si", 0.0, 0.0, 0.2196], ["Si", 0.1667, 0.3333, 0.2196], ["Si", 0.3333, 0.6667, 0.2196], ["Si", 0.3333, 0.1667, 0.2196], ["Si", 0.5, 0.5, 0.2196], ["Si", 0.6667, 0.8333, 0.2196], ["Si", 0.5, 1.0, 0.2196], ["Si", 0.6667, 0.3333, 0.2196], ["Si", 0.8333, 0.6667, 0.2196], ["Si", 0.8333, 0.1667, 0.2196], ["C", 0.1667, 0.6667, 0.2333], ["C", 0.3333, 0.0, 0.2333], ["C", 0.1667, 0.1667, 0.2333], ["C", 0.3333, 0.5, 0.2333], ["C", 0.5, 0.8333, 0.2333], ["C", 0.5, 0.3333, 0.2333], ["C", 0.6667, 0.6667, 0.2333], ["C", 0.8333, 0.0, 0.2333], ["C", 0.6667, 0.1667, 0.2333], ["C", 0.8333, 0.5, 0.2333], ["C", 0.0, 0.8333, 0.2333], ["C", 0.0, 0.3333, 0.2333], ["H", 0.1667, 0.6667, 0.2567], ["H", 0.3333, 0.0, 0.2567], ["H", 0.1667, 0.1667, 0.2567], ["H", 0.3333, 0.5, 0.2567], ["H", 0.5, 0.8333, 0.2567], ["H", 0.5, 0.3333, 0.2567], ["H", 0.6667, 0.6667, 0.2567], ["H", 0.8333, 0.0, 0.2567], ["H", 0.6667, 0.1667, 0.2567], ["H", 0.8333, 0.5, 0.2567], ["H", 0.0, 0.8333, 0.2567], ["H", 0.0, 0.3333, 0.2567], ["O", 0.5081, 0.5079, 0.7136], ["O", 0.0493, 0.223, 0.8449], ["La", 0.2363, 0.2233, 0.9329], ["O", 0.4909, 0.0429, 0.78], ["La", 0.8146, 0.0444, 0.93], ["O", 0.6108, 0.3523, 0.761], ["O", 0.1978, 0.5765, 0.8304], ["O", 0.6516, 0.3148, 0.8297], ["O", 0.8229, 0.6722, 0.6314], ["O", 0.685, 0.8327, 0.9633], ["O", 0.3627, 0.7273, 0.7791], ["O", 0.9892, 0.3196, 0.9145], ["O", 0.158, 0.6244, 0.7242], ["O", 0.0524, 0.4331, 0.7788], ["O", 0.3664, 0.8344, 0.8782], ["La", 0.4963, 0.394, 0.6627], ["La", 0.5965, 0.8776, 0.6582], ["O", 0.1552, 0.3397, 0.9648], ["O", 0.3279, 0.6487, 0.9629], ["La", 0.6071, 0.1289, 0.7324], ["O", 0.6459, 0.5953, 0.8062], ["La", 0.4232, 0.0897, 0.8648], ["La", 0.0534, 0.1706, 0.667], ["O", 0.8612, 0.3709, 0.736], ["O", 0.8153, 0.1759, 0.8024], ["Ti", 0.1327, 0.4641, 0.9345], ["O", 0.9316, 0.6619, 0.8124], ["O", 0.3435, 0.6821, 0.6339], ["O", 0.2791, 0.2233, 0.6869], ["La", 0.2796, 0.4372, 0.8594], ["Ti", 0.5614, 0.8557, 0.8742], ["Ti", 0.2371, 0.5449, 0.7934], ["La", 0.8056, 0.3068, 0.6674], ["La", 0.8317, 0.4414, 0.9245], ["La", 0.5574, 0.6223, 0.9304], ["O", 0.749, 0.0676, 0.6922], ["O", 0.2928, 0.4148, 0.8046], ["O", 0.4109, 0.3211, 0.8544], ["O", 0.1762, 0.8378, 0.9641], ["O", 0.1169, 0.6177, 0.9136], ["O", 0.7754, 0.9879, 0.8763], ["O", 0.3503, 0.0388, 0.7267], ["Ti", 0.0651, 0.4349, 0.7314], ["O", 0.7565, 0.7784, 0.6831], ["O", 0.9248, 0.7498, 0.8831], ["La", 0.4281, 0.6829, 0.7299], ["O", 0.362, 0.0773, 0.9152], ["O", 0.977, 0.9756, 0.6336], ["O", 0.3371, 0.1707, 0.6339], ["La", 0.0421, 0.1882, 0.7918], ["O", 0.1952, 0.9447, 0.8477], ["La", 0.8508, 0.9432, 0.7245], ["La", 0.6104, 0.9286, 0.7989], ["O", 0.0511, 0.9364, 0.6874], ["O", 0.6459, 0.4861, 0.9069], ["O", 0.0087, 0.4926, 0.964], ["Ti", 0.8245, 0.7312, 0.7945], ["O", 0.8245, 0.1799, 0.9662], ["O", 0.155, 0.8254, 0.6363], ["O", 0.0373, 0.1616, 0.7391], ["O", 0.0449, 0.0456, 0.9068], ["O", 0.0087, 0.0144, 0.9634], ["La", 0.2583, 0.9252, 0.7696], ["O", 0.6411, 0.9077, 0.7483], ["O", 0.827, 0.654, 0.9619], ["O", 0.8459, 0.738, 0.7546], ["O", 0.5008, 0.0057, 0.6351], ["O", 0.5327, 0.6795, 0.8642], ["O", 0.8771, 0.4582, 0.8709], ["La", 0.8228, 0.2206, 0.8567], ["O", 0.9889, 0.4851, 0.6336], ["O", 0.9123, 0.6228, 0.6835], ["O", 0.5159, 0.5543, 0.6303], ["La", 0.1618, 0.6286, 0.6684], ["O", 0.4723, 0.4663, 0.9659], ["La", 0.0034, 0.8306, 0.9327], ["La", 0.4631, 0.3247, 0.8029], ["O", 0.2457, 0.1309, 0.7807], ["O", 0.0532, 0.3857, 0.6915], ["La", 0.3135, 0.2739, 0.7339], ["La", 0.2994, 0.0122, 0.6734], ["Ti", 0.5209, 0.1613, 0.9418], ["O", 0.8303, 0.1499, 0.6334], ["O", 0.5048, 0.0106, 0.9643], ["La", 0.1018, 0.6933, 0.8607], ["O", 0.2911, 0.4641, 0.9131], ["O", 0.6526, 0.3217, 0.9646], ["O", 0.3599, 0.1664, 0.9662], ["O", 0.5675, 0.8483, 0.9142], ["La", 0.8197, 0.3932, 0.7902], ["La", 0.7362, 0.5278, 0.7231], ["La", 0.7001, 0.5302, 0.8594], ["O", 0.2503, 0.4554, 0.7459], ["La", 0.9885, 0.9748, 0.8589], ["O", 0.6089, 0.2904, 0.695], ["La", 0.3405, 0.8195, 0.9294], ["Ti", 0.9106, 0.7775, 0.6652], ["O", 0.1759, 0.3383, 0.6333], ["O", 0.4133, 0.8141, 0.69], ["O", 0.6615, 0.342, 0.6334], ["O", 0.8685, 0.9157, 0.8062], ["O", 0.6508, 0.1875, 0.9123], ["O", 0.5829, 0.0059, 0.8457]]}, "definitions": "The barrier for holes is the channel's valence edge less the insulator's, and that for electrons is the insulator's conduction edge less the channel's. By our own rule, the glass's valence edge passes over one filled level for every 20 anions, which in oxides usually puts it 0.2 to 0.7 eV under the highest, and with nitrogen can put it further. Its conduction edge passes over up to as many empty levels that are spread over fewer than ten atoms.", "run_times": ["r²SCAN and HSE06 on the channel's crystal (8 atoms): 8 s on 16 vCPUs (Intel Xeon).", "melt, quench and vibrations of the glass with PET-MAD, 6 runs (91 atoms): 893 to 1,368 s each on 4 vCPUs (AMD EPYC, Intel Xeon).", "r²SCAN relaxation of the glass in the DFT code, 6 runs (91 atoms): 183 to 804 s each on 16 vCPUs (AMD EPYC, Intel Xeon).", "levels of the glass in the DFT code, once with HSE06 and twice with dielectric-dependent PBE0, 6 runs (91 atoms): 216 to 385 s each on 16 vCPUs (AMD EPYC).", "melt and quench of the insulator on the channel with PET-MAD, 10 runs (271 atoms): 1,094 to 1,405 s each on 16 vCPUs (AMD EPYC).", "r²SCAN relaxation of the stack in the DFT code, 10 runs (367 atoms): 263 to 639 s each on 16 vCPUs (AMD EPYC, Intel Xeon)."]}